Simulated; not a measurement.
{"material": "amorphous In₀.₆Zn₀.₄O₁.₃ on GaN", "family": "amorphous insulators on GaN and silicon carbide", "design": {"channel": "GaN", "host": "In", "guest": "Zn", "share": 0.4, "nitrogen": 0}, "what": "one cell of amorphous In₀.₆Zn₀.₄O₁.₃", "formula": "In32Zn21O69", "method": "Quenched from the melt with the learned potential PET-MAD, which also gave the vibrations, and relaxed with its cell in r²SCAN (our DFT code). The gap with vibrations is from one snapshot, so its difference from the gap at rest is noisy. A gap is at Γ. It passes over one filled level for every 20 anions, and up to as many empty ones that are spread over fewer than ten atoms. The optical permittivity is from r²SCAN in VASP.", "check_against_measurements": {"summary": "Barriers for holes were compared with 18 photoemission values from three groups, mostly of simple oxides on GaN. A change of insulator within one group's values was 0.63 eV off, against 1.03 eV for predicting no change, but among the metal oxides alone it was hardly better than predicting no change. Barriers for electrons failed the same check (1.6 eV off, no better than no change), and oxynitrides, the interface's own dipole and the other properties are unchecked.", "properties": {"barrier for holes": {"bar": "missed, with an error in a change of 0.63 eV, where 0.5 was allowed and predicting no change gives 1.03", "least_change_taken_as_resolved": "0.65 eV"}}, "failed": {"barrier for electrons": "an error in a change of 1.63 eV, against a bar of 0.50 and 1.60 for predicting no change"}}, "known_limit": "Against 12 measured cases on GaN and SiC, ten of this method's conduction edges were within about 0.8 eV, as often high as low. MgO's was about 3 eV too low, and that of an oxide of Al and Ti 1.5 eV too high. So a change in the barrier for electrons between insulators was no better than predicting none.", "caveats": ["By our own rule, a cell is partly crystallised if its cations' strongest Bragg peak is over half a perfect crystal's. Glassy ones have 0.15 to 0.4 of it, and some lie between.", "The hybrid's gaps of these glasses can miss those of real films by about 2 eV either way. Silica's is 9.9 eV against a measured 8.9 (Afanas'ev and Stesmans, 2000), and MgO's barriers on GaN are 2.3 eV for holes and 0.1 for electrons, against a measured 1.2 and 2.8 (Supardan and colleagues, 2019)."], "quench_ps": 14.1, "partly_crystallised": false, "density_g_cm3": 6.47, "optical_permittivity_zz": 4.765, "gap_ev": {"r2scan": 1.003, "hse06": 2.072, "dielectric_dependent_pbe0": 2.419, "dielectric_dependent_pbe0_with_vibrations": 2.248}, "cations": {"In": {"anions_around": 5.531, "median_bond_angstrom": 2.165}, "Zn": {"anions_around": 4.19, "median_bond_angstrom": 2.006}}, "largest_force_left_ev_angstrom": 0.039, "structure_from_learned_potential": {"lattice_angstrom": [[11.648, 0.0, 0.0], [0.0, 11.648, 0.0], [0.0, 0.0, 11.648]], "sites_fractional": [["O", 0.6026, 0.3616, 0.3175], ["Zn", 0.8622, 0.7066, 0.2531], ["O", 0.578, 0.3139, 0.0587], ["Zn", 0.219, 0.3093, 0.5317], ["Zn", 0.7762, 0.0705, 0.534], ["In", 0.0817, 0.1001, 0.4778], ["In", 0.5201, 0.6802, 0.2245], ["O", 0.5028, 0.5787, 0.6957], ["O", 0.3112, 0.0216, 0.2713], ["O", 0.8412, 0.8693, 0.1759], ["In", 0.3908, 0.1572, 0.3502], ["In", 0.2088, 0.3377, 0.1957], ["Zn", 0.0685, 0.5576, 0.6733], ["Zn", 0.7102, 0.5555, 0.0331], ["O", 0.8596, 0.3215, 0.7266], ["O", 0.4212, 0.0663, 0.6946], ["In", 0.5269, 0.3907, 0.8962], ["O", 0.5315, 0.1665, 0.463], ["In", 0.889, 0.4625, 0.8377], ["O", 0.5538, 0.3076, 0.7265], ["O", 0.938, 0.088, 0.787], ["In", 0.3486, 0.5783, 0.0148], ["In", 0.4312, 0.8133, 0.433], ["Zn", 0.8051, 0.9855, 0.7923], ["In", 0.3795, 0.711, 0.7116], ["In", 0.3922, 0.9154, 0.1536], ["In", 0.8682, 0.353, 0.5423], ["Zn", 0.5423, 0.0493, 0.5855], ["O", 0.2567, 0.1523, 0.4786], ["O", 0.7324, 0.2302, 0.5623], ["O", 0.7115, 0.1639, 0.924], ["O", 0.8996, 0.6018, 0.7216], ["In", 0.0002, 0.4955, 0.0872], ["O", 0.6604, 0.9876, 0.0862], ["O", 0.0306, 0.7311, 0.5739], ["O", 0.9337, 0.5907, 0.9574], ["O", 0.0218, 0.6267, 0.2156], ["In", 0.1392, 0.0259, 0.191], ["O", 0.067, 0.4224, 0.7804], ["O", 0.1954, 0.4431, 0.0452], ["O", 0.3678, 0.313, 0.2637], ["O", 0.1128, 0.9836, 0.6102], ["In", 0.8387, 0.0227, 0.0628], ["In", 0.2738, 0.9856, 0.6621], ["In", 0.3491, 0.507, 0.3766], ["In", 0.6838, 0.1986, 0.3153], ["O", 0.4376, 0.0036, 0.993], ["Zn", 0.6862, 0.8226, 0.4352], ["O", 0.2322, 0.9361, 0.0651], ["O", 0.8084, 0.181, 0.1614], ["O", 0.74, 0.0341, 0.3647], ["O", 0.8001, 0.4539, 0.1397], ["O", 0.221, 0.6879, 0.0739], ["Zn", 0.1854, 0.7114, 0.5327], ["In", 0.024, 0.2381, 0.7392], ["O", 0.9467, 0.3376, 0.9839], ["In", 0.6988, 0.8103, 0.0557], ["In", 0.5758, 0.3317, 0.529], ["Zn", 0.4691, 0.8577, 0.9152], ["O", 0.6887, 0.0424, 0.6819], ["O", 0.7169, 0.4278, 0.9007], ["O", 0.0413, 0.8226, 0.8571], ["O", 0.9235, 0.0072, 0.5041], ["O", 0.0811, 0.8819, 0.2843], ["O", 0.5709, 0.838, 0.3101], ["In", 0.8845, 0.7369, 0.8485], ["O", 0.8126, 0.8984, 0.933], ["O", 0.7194, 0.6866, 0.921], ["O", 0.4198, 0.42, 0.5177], ["O", 0.4153, 0.5331, 0.1961], ["O", 0.868, 0.5764, 0.3675], ["O", 0.5371, 0.123, 0.2229], ["Zn", 0.0449, 0.9897, 0.8615], ["O", 0.2781, 0.3216, 0.6906], ["O", 0.8346, 0.3057, 0.367], ["O", 0.36, 0.4718, 0.8615], ["In", 0.0495, 0.5126, 0.366], ["In", 0.1903, 0.8082, 0.9439], ["O", 0.02, 0.1076, 0.3045], ["O", 0.148, 0.2058, 0.8709], ["In", 0.7696, 0.3075, 0.0329], ["O", 0.7021, 0.4628, 0.5117], ["O", 0.3166, 0.8203, 0.5766], ["O", 0.834, 0.8447, 0.7005], ["O", 0.4072, 0.2269, 0.9147], ["Zn", 0.9386, 0.2445, 0.2537], ["In", 0.5571, 0.1336, 0.0288], ["In", 0.868, 0.6531, 0.5403], ["O", 0.2205, 0.9726, 0.8373], ["Zn", 0.6276, 0.9782, 0.2488], ["In", 0.2146, 0.3737, 0.8704], ["In", 0.2815, 0.097, 0.9556], ["In", 0.7488, 0.4626, 0.3156], ["O", 0.1901, 0.1832, 0.1031], ["O", 0.3511, 0.7809, 0.2714], ["O", 0.2403, 0.5988, 0.6556], ["Zn", 0.584, 0.6413, 0.8362], ["In", 0.9109, 0.9434, 0.3316], ["O", 0.0348, 0.3784, 0.2255], ["O", 0.0393, 0.2545, 0.5617], ["In", 0.1708, 0.7348, 0.2392], ["O", 0.8435, 0.7947, 0.4047], ["O", 0.6966, 0.6637, 0.1763], ["O", 0.5605, 0.8935, 0.5337], ["Zn", 0.5855, 0.5839, 0.5456], ["O", 0.1971, 0.401, 0.3895], ["In", 0.7119, 0.2173, 0.7502], ["Zn", 0.6628, 0.8334, 0.6703], ["O", 0.343, 0.7372, 0.8834], ["O", 0.2016, 0.6302, 0.3867], ["Zn", 0.4985, 0.3791, 0.1868], ["Zn", 0.3602, 0.4704, 0.6712], ["O", 0.5068, 0.7927, 0.074], ["O", 0.0125, 0.0472, 0.0345], ["Zn", 0.0435, 0.2085, 0.0091], ["Zn", 0.9761, 0.8842, 0.6127], ["Zn", 0.4031, 0.2216, 0.7417], ["O", 0.9863, 0.4917, 0.5353], ["O", 0.696, 0.7048, 0.5623], ["O", 0.4829, 0.6358, 0.4141], ["O", 0.538, 0.8009, 0.7777], ["O", 0.5311, 0.5569, 0.9796]]}, "structure_after_r2scan": {"lattice_angstrom": [[11.46, 0.187, -0.04], [0.187, 11.964, 0.086], [-0.04, 0.086, 11.518]], "sites_fractional": [["O", 0.6036, 0.3641, 0.3162], ["Zn", 0.8603, 0.7047, 0.2558], ["O", 0.5712, 0.3191, 0.0465], ["Zn", 0.2121, 0.3059, 0.5309], ["Zn", 0.7748, 0.0709, 0.5312], ["In", 0.0783, 0.0975, 0.4807], ["In", 0.5188, 0.681, 0.2216], ["O", 0.5112, 0.5744, 0.7088], ["O", 0.3238, 0.0108, 0.283], ["O", 0.8437, 0.8734, 0.1718], ["In", 0.3928, 0.1563, 0.3465], ["In", 0.2097, 0.3336, 0.2], ["Zn", 0.0764, 0.5467, 0.6763], ["Zn", 0.7123, 0.5636, 0.0371], ["O", 0.8595, 0.3271, 0.7303], ["O", 0.4172, 0.0648, 0.6934], ["In", 0.5382, 0.4101, 0.8824], ["O", 0.5311, 0.1718, 0.4661], ["In", 0.8953, 0.4638, 0.8387], ["O", 0.5593, 0.3014, 0.7318], ["O", 0.9239, 0.0932, 0.7801], ["In", 0.3438, 0.5757, 0.0131], ["In", 0.4236, 0.8192, 0.4261], ["Zn", 0.8016, 0.9745, 0.7823], ["In", 0.38, 0.7021, 0.7133], ["In", 0.4001, 0.9132, 0.1545], ["In", 0.8707, 0.355, 0.5433], ["Zn", 0.5401, 0.0484, 0.5823], ["O", 0.2484, 0.1591, 0.4628], ["O", 0.7411, 0.2285, 0.5643], ["O", 0.7142, 0.1683, 0.9308], ["O", 0.9055, 0.602, 0.7223], ["In", 0.0029, 0.4933, 0.0899], ["O", 0.6558, 0.9932, 0.0849], ["O", 0.0286, 0.7319, 0.5677], ["O", 0.9389, 0.5895, 0.9572], ["O", 0.0199, 0.6243, 0.2168], ["In", 0.1441, 0.0228, 0.2004], ["O", 0.0745, 0.4158, 0.7856], ["O", 0.1983, 0.4379, 0.0475], ["O", 0.3732, 0.3095, 0.2594], ["O", 0.1161, 0.9783, 0.6088], ["In", 0.8312, 0.0316, 0.0542], ["In", 0.2773, 0.9728, 0.6693], ["In", 0.3532, 0.5144, 0.378], ["In", 0.6874, 0.2041, 0.3109], ["O", 0.4377, 0.0039, 0.9911], ["Zn", 0.6788, 0.8174, 0.4292], ["O", 0.2322, 0.9325, 0.0709], ["O", 0.8092, 0.1866, 0.1609], ["O", 0.7395, 0.04, 0.362], ["O", 0.7973, 0.456, 0.1419], ["O", 0.21, 0.6827, 0.0688], ["Zn", 0.1855, 0.7099, 0.5322], ["In", 0.0225, 0.2384, 0.7436], ["O", 0.9464, 0.3392, 0.9892], ["In", 0.7016, 0.8182, 0.0585], ["In", 0.581, 0.3281, 0.5322], ["Zn", 0.4646, 0.8587, 0.9123], ["O", 0.6861, 0.0456, 0.6794], ["O", 0.7215, 0.4401, 0.9022], ["O", 0.0371, 0.8275, 0.8518], ["O", 0.9231, 0.0022, 0.5026], ["O", 0.0829, 0.8804, 0.2875], ["O", 0.5632, 0.8463, 0.2998], ["In", 0.8867, 0.7349, 0.8479], ["O", 0.8115, 0.9019, 0.9301], ["O", 0.7232, 0.694, 0.9262], ["O", 0.4398, 0.4418, 0.5232], ["O", 0.4164, 0.535, 0.1972], ["O", 0.8658, 0.5756, 0.3729], ["O", 0.5389, 0.1323, 0.2201], ["Zn", 0.0336, 0.9919, 0.861], ["O", 0.284, 0.3193, 0.6862], ["O", 0.8376, 0.3073, 0.3674], ["O", 0.3598, 0.4691, 0.8609], ["In", 0.0523, 0.514, 0.3693], ["In", 0.187, 0.8116, 0.9458], ["O", 0.0169, 0.1035, 0.3049], ["O", 0.1429, 0.2013, 0.8756], ["In", 0.766, 0.3144, 0.0345], ["O", 0.7046, 0.4575, 0.5147], ["O", 0.3161, 0.814, 0.5775], ["O", 0.8292, 0.8369, 0.694], ["O", 0.3876, 0.2225, 0.9168], ["Zn", 0.9431, 0.2446, 0.2546], ["In", 0.5486, 0.1409, 0.0255], ["In", 0.8678, 0.6541, 0.5428], ["O", 0.215, 0.9698, 0.841], ["Zn", 0.626, 0.9858, 0.2504], ["In", 0.2269, 0.3575, 0.8776], ["In", 0.2741, 0.0896, 0.9586], ["In", 0.7491, 0.4635, 0.3191], ["O", 0.1884, 0.1779, 0.1135], ["O", 0.347, 0.7769, 0.2632], ["O", 0.2423, 0.5958, 0.6554], ["Zn", 0.5885, 0.65, 0.8418], ["In", 0.9081, 0.9402, 0.33], ["O", 0.0351, 0.3787, 0.2318], ["O", 0.0389, 0.25, 0.564], ["In", 0.1662, 0.7331, 0.236], ["O", 0.8397, 0.7943, 0.4021], ["O", 0.6995, 0.6693, 0.1793], ["O", 0.5557, 0.8962, 0.5277], ["Zn", 0.5817, 0.5766, 0.5473], ["O", 0.2067, 0.4068, 0.3923], ["In", 0.726, 0.208, 0.7522], ["Zn", 0.657, 0.8252, 0.6628], ["O", 0.3404, 0.7372, 0.8837], ["O", 0.202, 0.6308, 0.3863], ["Zn", 0.4983, 0.3826, 0.1815], ["Zn", 0.3583, 0.4659, 0.6723], ["O", 0.511, 0.7942, 0.0687], ["O", 0.0088, 0.0496, 0.0307], ["Zn", 0.0396, 0.2074, 0.0168], ["Zn", 0.9785, 0.8803, 0.61], ["Zn", 0.4091, 0.2159, 0.744], ["O", 0.9931, 0.4866, 0.5393], ["O", 0.689, 0.6988, 0.557], ["O", 0.4836, 0.6444, 0.4106], ["O", 0.5322, 0.8008, 0.7729], ["O", 0.5302, 0.5638, 0.9816]]}, "run_times": ["r²SCAN and HSE06 on the channel's crystal in our DFT code (4 atoms): 11 s on 16 vCPUs (Intel Xeon).", "melt, quench and vibrations of the glass with PET-MAD, 6 runs (122 atoms): 1,154 to 4,194 s each on 4 vCPUs (AMD EPYC, Intel Xeon).", "r²SCAN relaxation of the glass in our DFT code, 6 runs (122 atoms): 116 to 1,095 s each on 16 vCPUs (AMD EPYC, Intel Xeon).", "levels of the glass in our DFT code, once with HSE06 and twice with dielectric-dependent PBE0, 6 runs (122 atoms): 378 to 1,961 s each on 16 vCPUs (AMD EPYC, Intel Xeon).", "melt and quench of the insulator on the channel with PET-MAD, 10 runs (308 atoms): 1,093 to 2,309 s each on 16 vCPUs (AMD EPYC, Intel Xeon).", "r²SCAN relaxation of the stack in our DFT code, 10 runs (398 atoms): 388 to 979 s each on 16 vCPUs (AMD EPYC, Intel Xeon)."]}